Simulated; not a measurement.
{"what": "The passage of one HCl molecule from the gas through monolayer h-BN with a triangular nine-atom hole (six B and three N) whose 9 rim atoms each carry one H.", "series": ["Gases through monolayer h-BN with a triangular nine-atom hole (six B and three N) whose 9 rim atoms each carry one H (the gas changes)", "HCl through openings in monolayer h-BN (the opening changes)"], "method": "Plane-wave PAW DFT in VASP 6.6.1, with Gaussian smearing of 0.01 eV, and a correction of the energy for the cell's dipole. Structures, and every value that names no other method, are from r²SCAN+rVV10 on Γ alone, at its own lattice constant. Structures, paths and vibrations are on quicker settings (450 eV, coarser grids and softer datasets), and the values under energies are single points at 500 eV. At each minimum and top the next lower total moment was tried too. So was the next higher, if the free guest and the empty sheet have that much, if moments were opposed, or if the gap for turning a spin was under 1.2 eV. Where a low-lying state had two or more unpaired electrons on separate atoms, one start with those opposed was tried as well. The values of HSE06+D3(BJ), rev-vdW-DF2, RPBE+D3(0) are single points at those structures, from r²SCAN+rVV10's lowest spin state and any of another total within 0.4 eV, and not their own minima or saddles. D3 is added by the library dftd3, with no three-body term. The periodic cell is neutral, with one guest, and the sheet free-standing, with no substrate or field. Spin is collinear, with no spin–orbit coupling. Energies are static, with no zero-point or thermal terms, except where they say so.", "search": "The learned potential PET-MAD-S 1.6 proposed the structures. It relaxed the gas from 36 random places and turns within the sheet, each at a fixed height and within 3.1 Å of the defect's middle, and from ten above it. From 0 of the lowest of those in which the gas and the sheet stayed whole, it pulled the gas out to both sides, which gave no whole way through. For its well, r²SCAN+rVV10 also relaxed the gas from just over that middle, in two turns. Minima were relaxed in r²SCAN+rVV10 with every atom free and the cell fixed. No way was tried on which the gas comes out in pieces or changes atoms with the sheet, and reactions weren't searched for, so a lower route or minimum may exist.", "lab_check": "This kind missed four of its five marks against measurements, in r²SCAN+rVV10, one of them only for want of two rates. The barriers out of bilayer silica's cage for Ar, Kr and Xe are 1% under, 11% over and 22% over those that we infer from release temperatures on Ru (Zhong et al., Adv. Funct. Mater. 29, 1806583), so their rise from Ar to Xe is 57% too steep. Ten wells on graphene are 19% deeper in all than values scaled from graphite's, and neon's twice as deep. Three wells' heights are within 4%. Of twelve measured limits on rates through perfect sheets, ten are met, and for two we have no rate. We found no measured barrier for a known vacancy, boundary or hole, so those are unchecked.", "known_errors": "The search can miss a lower path or minimum. Eight random cases were searched again, harder and from another seed: seven gave the same within 2 meV, and one a top 16% higher. In cells 1.8 times as large, three cases on graphene and h-BN had tops and wells within 7%. The other functionals are at the main one's lattice constant, so part of their spread is strain. In graphene and h-BN, RPBE gains about 0.8 eV for each Å by which the sheet's bonds lengthen in all, which can be most of a low barrier, and rev-vdW-DF2 a third of that. On the chalcogenides that turns the relaxations' noise into up to 0.01 eV, or all of helium's well. ", "definitions": "Energies count from the free, relaxed gas and the empty sheet, unless they say otherwise. The path runs from above the sheet to below it. A height is that of the gas's centre of mass over the sheet's middle plane, as that lies about the opening. A well is a minimum in which the gas is whole, and none of its atoms lies within 1.2 times their covalent radii's sum of one of the sheet's. A minimum that fails that test counts as bonded, but for a noble gas's. The energy that is simply called the well's is that of the lowest before the path's first hump, or where the faces are alike, of any deeper one after its last, whose mirror image would come first. One within the opening is any between the first and last humps, and can lie outside the sheet. The contacts are the shortest, and the tightest for the atoms' covalent radii, and needn't be whole shells. An element's widening is the mean move, away from the gas and within the sheet's plane, of its atom that is nearest to the gas and any up to 0.3 Å further. A tilt is the angle of the line from its Cl to its H from the upward normal.", "empty_sheet": {"cell": "B42N45H9", "lattice_constant_A": 2.498, "faces_are_alike": true, "widest_straight_channel_radius_to_the_nuclei_A": 2.01, "buckling_A": 2.07, "cell_moment_muB": 0, "gap_between_the_cells_levels_at_Γ_eV": {"r²SCAN+rVV10": 4.73, "HSE06+D3(BJ)": 5.16}, "about": "This is the lowest form that was found from starts near the plain cut. One whose atoms have hopped to other sites could be lower.", "largest_move_as_the_opening_relaxed_A": 2.0}, "free_gas": {"bonds_A": ["Cl–H 1.276"], "moment_muB": 0}, "outcome": "There is no barrier to give, as the learned potential found no way on which the gas came through whole and left the sheet's atoms in their places. DFT didn't test that. The search met a minimum in which the gas has broken, 0.55 eV under the free gas in r²SCAN+rVV10, which includes any change in the sheet's own form. In it, Cl has no bond to the sheet. The barrier to that wasn't calculated.", "energies": {"well_over_the_free_gas_eV": {"r²SCAN+rVV10": -0.47, "HSE06+D3(BJ)": -0.44, "rev-vdW-DF2": -0.45, "RPBE+D3(0)": -0.45}, "bonded_minimum_over_the_free_gas_eV": {"r²SCAN+rVV10": -0.55, "HSE06+D3(BJ)": -0.51, "rev-vdW-DF2": -0.49, "RPBE+D3(0)": -0.45}}, "agreement": {"well_over_the_free_gas": "The 4 functionals span 0.030 eV (6% of r²SCAN+rVV10's value), and agree on the sign."}, "well": {"height_A": 1.27, "from_the_axis_A": 1.06, "tilt_degrees": 135, "own_bonds_A": ["Cl–H 1.356"], "closest_contacts_A": ["H to N 1.70"], "bader_charge_e": -0.09, "largest_move_of_a_sheet_atom_A": 0.28, "cell_moment_muB": 0, "gap_between_the_cells_levels_at_Γ_eV": {"r²SCAN+rVV10": 4.99, "HSE06+D3(BJ)": 5.46}}, "bonded_minimum": {"height_A": 0.6, "from_the_axis_A": 0.66, "tilt_degrees": 126, "own_bonds_A": ["Cl–H 1.791"], "closest_contacts_A": ["H to N 1.12"], "bader_charge_e": -0.24, "largest_move_of_a_sheet_atom_A": 0.88, "cell_moment_muB": 0, "gap_between_the_cells_levels_at_Γ_eV": {"r²SCAN+rVV10": 4.73, "HSE06+D3(BJ)": 5.34}}, "structures": {"about": "Cartesian positions in Å, from r²SCAN+rVV10, of the guest and then of 30 of the sheet's atoms about its way.", "cell": [[14.99, 8.654, 0.0], [-14.99, 8.654, 0.0], [0.0, 0.0, 14.0]], "empty": ["B 3.84 -0.76 -0.88", "N 5.05 -1.46 -0.52", "N 3.90 0.67 -1.01", "B 5.04 1.44 -0.58", "N -2.50 2.95 -0.01", "B -1.25 3.63 0.02", "N 0.00 2.94 0.02", "B 1.25 3.63 0.01", "N 2.50 2.95 0.03", "B 3.75 3.61 -0.18", "B -1.25 -5.03 0.27", "B -2.56 -2.91 0.72", "N -1.32 -3.64 0.64", "B 1.25 -5.03 -0.27", "N 1.32 -3.64 -0.65", "B 2.55 -2.91 -0.72", "N 3.78 -3.62 -0.43", "N 2.63 -1.51 -1.04", "B -3.84 -0.76 0.88", "N -2.63 -1.51 1.04", "N -3.91 0.66 1.02", "H -0.46 -3.17 0.88", "H -1.78 -1.03 1.28", "H -3.10 1.16 1.38", "H -2.51 1.96 -0.18", "H 0.00 1.93 0.02", "H 2.51 1.96 0.20", "H 3.10 1.16 -1.37", "H 1.78 -1.02 -1.28", "H 0.46 -3.17 -0.88"], "well": ["Cl 0.96 -0.39 1.31", "H 1.75 -0.93 0.35", "B 3.85 -0.75 -0.86", "N 5.04 -1.46 -0.50", "N 3.90 0.67 -0.99", "B 5.04 1.44 -0.55", "N -2.50 2.95 0.01", "B -1.25 3.63 0.05", "N 0.00 2.94 0.08", "B 1.25 3.63 0.06", "N 2.50 2.95 0.10", "B 3.75 3.61 -0.12", "B -1.25 -5.02 0.23", "B -2.55 -2.91 0.68", "N -1.32 -3.63 0.60", "B 1.25 -5.04 -0.32", "N 1.33 -3.65 -0.72", "B 2.55 -2.93 -0.75", "N 3.78 -3.62 -0.44", "N 2.61 -1.50 -1.00", "B -3.83 -0.76 0.86", "N -2.62 -1.51 0.99", "N -3.91 0.66 1.02", "H -0.46 -3.15 0.84", "H -1.76 -1.02 1.19", "H -3.10 1.15 1.38", "H -2.50 1.96 -0.15", "H 0.01 1.93 0.16", "H 2.49 1.96 0.33", "H 3.07 1.17 -1.28", "H 1.85 -1.08 -1.54", "H 0.46 -3.17 -0.91"], "bonded_minimum": ["Cl 0.54 -0.31 0.64", "H 1.80 -1.01 -0.42", "B 3.87 -0.73 -0.86", "N 5.05 -1.46 -0.55", "N 3.88 0.68 -0.92", "B 5.03 1.45 -0.49", "N -2.50 2.96 -0.06", "B -1.25 3.64 0.02", "N -0.01 2.94 0.08", "B 1.23 3.64 0.10", "N 2.48 2.95 0.18", "B 3.73 3.60 -0.04", "B -1.26 -5.01 0.27", "B -2.56 -2.89 0.70", "N -1.32 -3.62 0.62", "B 1.25 -5.04 -0.29", "N 1.32 -3.64 -0.68", "B 2.55 -2.97 -0.76", "N 3.79 -3.62 -0.51", "N 2.57 -1.48 -1.08", "B -3.83 -0.76 0.85", "N -2.62 -1.50 0.99", "N -3.90 0.67 0.97", "H -0.48 -3.11 0.87", "H -1.74 -1.00 1.10", "H -3.08 1.16 1.30", "H -2.48 1.96 -0.22", "H 0.01 1.93 0.15", "H 2.44 1.97 0.43", "H 3.03 1.17 -1.13", "H 2.18 -1.30 -2.00", "H 0.46 -3.13 -0.81"]}, "run_times": ["r²SCAN+rVV10 relaxations of the perfect sheet's unit in VASP, at eight lattice constants (2 atoms): 412 s on 8 vCPUs (AMD EPYC).", "starting structures, relaxed by the learned potential PET-MAD-S 1.6, 2 runs (96 atoms): 79 to 372 s each on 4 vCPUs (AMD EPYC, Intel Xeon).", "r²SCAN+rVV10 relaxation in VASP, with any trials of other spin states, 11 runs (96 to 98 atoms): 480 to 8,660 s each on 16 vCPUs (AMD EPYC, Intel Xeon).", "r²SCAN+rVV10 relaxation in VASP, with any trials of other spin states (2 atoms): 515 s on 8 vCPUs (AMD EPYC).", "a search for resting places and paths, by the learned potential PET-MAD-S 1.6 (98 atoms): 364 s on 8 vCPUs (Intel Xeon).", "single points in VASP, with any trials of other spin states, by r²SCAN+rVV10, rev-vdW-DF2, RPBE+D3(0), 3 runs (96 to 98 atoms): 693 to 1,064 s each on 16 vCPUs (AMD EPYC, Intel Xeon).", "single points in VASP, with any trials of other spin states, by r²SCAN+rVV10, HSE06+D3(BJ), 3 runs (96 to 98 atoms): 475 to 663 s each on 32 vCPUs (AMD EPYC).", "the guest's vibrations by finite differences, in r²SCAN+rVV10, in VASP (2 atoms): 434 s on 8 vCPUs (AMD EPYC).", "single points in VASP, with any trials of other spin states, by r²SCAN+rVV10, rev-vdW-DF2, RPBE+D3(0) (2 atoms): 226 s on 8 vCPUs (AMD EPYC).", "single points in VASP, with any trials of other spin states, by r²SCAN+rVV10, HSE06+D3(BJ) (2 atoms): 171 s on 8 vCPUs (AMD EPYC).", "single points in VASP, with any trials of other spin states, by r²SCAN+rVV10 (2 atoms): 54 s on 8 vCPUs (AMD EPYC)."]}